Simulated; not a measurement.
{"property": "how strain changes a point defect's energies", "host": "orthorhombic NiSi", "formula": "NiSi", "defect": "Ga on a site of Si", "symbol": "Ga_Si", "method": "Plane-wave PAW DFT, in a supercell of 96 sites with 4×4×4 k-points, Methfessel–Paxton smearing of 0.2 eV and the defect's own symmetry, at 0 K and without vibrations, dispersion or spin–orbit coupling. It started on that site and was rattled and relaxed, and no other site was searched. PBEsol relaxed the atoms to 0.005 eV/Å without strain, and to 0.01 at each strain of the series. r²SCAN and RPBE each moved the atoms again, without strain. Each method has its own lattice and elastic constants, and its cutoff's middle is 390 eV in PBEsol, 570 eV in r²SCAN and 390 eV in RPBE. Each relaxed cell was searched for lower electronic states of that symmetry. A strained one starts from the unstrained structure and magnetic order, so another form may come lower under strain. Dipoles come from the stress less the perfect supercell's, averaged over the defect's own symmetry.", "known_error": "On about 4×4×4 k-points the main method (PBEsol, or RPBE in Fe, Co and Ni) missed 63 measured volumes of solutes and vacancies in elemental metals by just over 25% of their mean size on average, with every clear sign right, which narrowly fails a mark that was set beforehand. It was worst in iron and for both vacancies that were checked, whose contractions came out about twice the measured ones. No compound was checked. The series' departures from straight lines depend on the k-mesh, and are unsure.", "definitions": "Strain and stress are positive in tension. The conventional cell's a lies along x and its b in the plane of x and y, and tensors are listed as xx, yy, zz, yz, xz and xy. The elastic dipole is minus the formation energy's slope in the strain, with the atoms' chemical potentials fixed. The relaxation volume is that energy's slope in the pressure, where 1 Å³ is 6.24 meV/GPa. It's the crystal's change of volume at a fixed number of sites. An atom's listed neighbours are only its nearest, and may leave out bonds that are over about a tenth longer. Under biaxial strain the crystal is a film on the named plane with a free face, and under uniaxial stress a bar along the named direction with free sides, both by linear elasticity.", "notes": ["In this host the slopes under biaxial strain or uniaxial stress depend on the k-mesh, and are rough. In four repeats on a finer k-mesh in this host, a slope under biaxial strain or uniaxial stress moved by 12 to 43% of its record's largest."], "host_crystal": {"space_group": "Pnma", "a_b_c_Å": {"PBEsol": [5.099, 3.359, 5.511], "r²SCAN": [5.111, 3.345, 5.568], "RPBE": [5.213, 3.378, 5.667]}, "volume_per_atom_Å3": {"PBEsol": 11.8, "r²SCAN": 11.9, "RPBE": 12.48}, "bulk_modulus_GPa": {"PBEsol": 182, "r²SCAN": 179, "RPBE": 156}, "elastic_constants_in_PBEsol_GPa": {"C11": 294, "C12": 178, "C13": 100, "C22": 244, "C23": 165, "C33": 246, "C44": 119, "C55": 142, "C66": 141}}, "structure_in_PBEsol": {"point_group_within_0.04_Å": "m", "in_words": "One Ga has 6 Ni at 2.35 to 2.46 Å, and lies on a site of Si, which in the perfect crystal has 6 neighbours at a mean 2.33 Å.", "nearest_atoms_Å": ["Ga 0.00 0.00 0.00", "Ni 1.71 0.00 -1.60", "Ni -1.02 -1.76 1.23", "Ni -1.02 1.76 1.23", "Ni 1.61 1.73 0.51", "Ni 1.61 -1.73 0.51", "Ni -0.90 0.00 -2.29"]}, "Bader_charges_and_volumes_in_PBEsol": "Ga +0.43 e and 12.0 Å³; the perfect host's Ni -0.57 e and 12.2 Å³; the perfect host's Si +0.57 e and 11.4 Å³", "elastic_dipole_eV": {"PBEsol": [2.4, 1.9, 2.9, 0.0, -0.4, 0.0], "r²SCAN": [2.4, 1.8, 3.2, 0.0, -0.4, 0.0], "RPBE": [2.9, 1.8, 3.5, 0.0, -0.4, 0.0]}, "relaxation_volume_Å3": {"PBEsol": 2.3, "r²SCAN": 2.3, "RPBE": 3.0}, "slopes_of_the_formation_energy": {"meV_per_%_of_biaxial_strain": {"(0 0 1)": {"PBEsol": -12, "r²SCAN": -11, "RPBE": -13}}, "meV_per_%_of_strain_under_uniaxial_stress": {"[1 0 0]": {"PBEsol": -13, "r²SCAN": -13, "RPBE": -18}}}, "agreement_of_the_methods": "Each of the defect's volumes and slopes has 3 methods. Of the 3 that aren't close to zero, they agree on every sign, and their range is a median 24% of the largest size.", "series_in_PBEsol": {"hydrostatic_pressure": {"volume_change_%": [-1.5, 0.0, 1.5], "pressure_GPa": [2.82, 0.0, -2.63], "defect": {"change_in_formation_energy_meV": [40, 0, -39], "mean_distance_from_Ga_to_its_6_nearest_Ni_Å": [2.386, 2.398, 2.41]}}, "biaxial_strain_on_(0 0 1)": {"strain_%": [-2.0, -1.0, 0.0, 1.0, 2.0], "stress_GPa": [-6.68, -3.2, 0.0, 2.91, 5.59], "volume_change_per_unit_strain": 0.92, "defect": {"change_in_formation_energy_meV": [12, 8, 0, -18, -46], "mean_distance_from_Ga_to_its_6_nearest_Ni_Å": [2.382, 2.39, 2.398, 2.407, 2.416]}}, "uniaxial_stress_along_[1 0 0]": {"strain_%": [-1.0, 0.0, 1.0], "stress_GPa": [-1.74, 0.0, 1.46], "volume_change_per_unit_strain": 0.32, "defect": {"change_in_formation_energy_meV": [13, 0, -15], "mean_distance_from_Ga_to_its_6_nearest_Ni_Å": [2.395, 2.398, 2.401]}}}, "run_times": ["PBEsol relaxation, in the DFT code (96 atoms): 24 s on 32 vCPUs (AMD EPYC).", "PBEsol relaxation and search for lower states of the perfect supercell, in the DFT code (96 atoms): 40 s on 32 vCPUs (AMD EPYC).", "PBEsol relaxation and search for lower states, in the DFT code (96 atoms): 138 s on 32 vCPUs (AMD EPYC).", "PBEsol relaxations and searches for lower states under strain of the perfect supercell, in the DFT code, 3 runs (96 atoms): 86 to 167 s each on 32 vCPUs (AMD EPYC).", "PBEsol relaxations and searches for lower states under strain, in the DFT code, 3 runs (96 atoms): 330 to 603 s each on 32 vCPUs (AMD EPYC, Intel Xeon).", "r²SCAN relaxation and search for lower states of the perfect supercell, in the DFT code (96 atoms): 93 s on 32 vCPUs (AMD EPYC).", "r²SCAN relaxation and search for lower states, in the DFT code (96 atoms): 368 s on 32 vCPUs (AMD EPYC).", "RPBE relaxation and search for lower states of the perfect supercell, in the DFT code (96 atoms): 44 s on 32 vCPUs (AMD EPYC).", "RPBE relaxation and search for lower states, in the DFT code (96 atoms): 172 s on 32 vCPUs (Intel Xeon)."]}